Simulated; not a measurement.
{"material": "Ti₅Si₃ on AlGaAs₂(001)", "family": "semiconductors under one contact", "design": {"semiconductor": "AlGaAs2", "face": "(001)", "contact": "Ti5Si3"}, "name": "Ti₅Si₃ on AlGaAs₂(001)", "semiconductor": "AlGaAs2", "semiconductor_face": "(001)", "contact": "Ti5Si3", "contact_structure": "Mn₅Si₃ type", "contact_space_group": "P6_3/mcm", "spin": "none, so any magnetic order is left out", "terminating_element": null, "segregated_element": null, "method": "Periodic cells of alternating semiconductor and contact, each with two interfaces and its own orientation of the contact, which takes the strain. The learned potential PET-MAD chose each cell's endings and arrangement. Our DFT code then relaxed all but the semiconductor's middle in r²SCAN (PAW, 480 eV). A barrier joins r²SCAN's Fermi level to the bulk's HSE06 band edges through the electrostatic potential in that middle, with spin–orbit coupling in the valence edge. It and the interface energy are means of the cell's two interfaces. The interface energy is against the bulk semiconductor and the strained contact, whose strain energy is the learned potential's, at the chemical potentials given, which are in the middle of any range that is left free, and against the pure element for any added atoms. That with no reservoir has each cell at the potentials that favour it least, of those that the two crystals allow with the difference between the two mixed elements held as given. A relaxation has settled once its forces are under 0.12 eV/Å and the next step promises under 0.03 eV, or once they are under 0.35 eV/Å and two steps have gained under 0.03 eV.", "check_against_measurements": {"summary": "The calculated electron barriers were compared with 84 published values, for cleanly laid metals and a few silicides on 16 semiconductors, and their difference between two semiconductors under one contact was 0.42 eV off (root mean square), or 0.38 eV without two partly finished cases. Diamond, SiC, GaN and ZnO were then set aside, as their barriers had been 0.6 to 1.2 eV off in separate checks of changing the contact, and on the other eleven it was 0.30 eV off, against 0.58 eV for predicting none, with barriers that were 0.16 eV too low on average, and nearly 0.4 eV on ZnS, ZnTe and CdTe. The difference between two contacts on one III–V crystal was worse than predicting none, and so was that between two nitrides or other such compounds on Si or Ge. On Ge, counting a later comparison, six of the seven contacts that were calculated under 0.35 eV measure 0.49 to 0.60. The ordered alloys, InAs, GaSb, AlSb, AlP, BP, BAs, BeTe, CdSe, the polar faces of CdS, compound contacts on any of these but Si and Ge, hole barriers, interface energies and the effect of changing the face are unchecked.", "properties": {"electron barrier": {"bar": "missed, with an error in a change of 0.42 eV, against a bar of 0.40 and 1.50 for predicting no change, once two partly finished cases are counted", "least_change_taken_as_resolved": "0.45 eV"}}, "failed": {"a barrier's change between two contacts on one III–V crystal": "an error in a change of 0.22 eV, against a bar of 0.40 and 0.17 for predicting no change", "a barrier's change between two nitrides or other such compounds on Si or Ge": "an error in a change of 0.36 eV, against a bar of 0.40 and 0.26 for predicting no change"}}, "notes": ["with one cell, the barrier is that of the arrangement found, and another search could give a different one", "arsenic's chemical potential is against its layers as r²SCAN relaxed them, which lie much further apart than in grey arsenic", "every interface is clean and at 0 K; the search lets the outer 3 to 4 Å of each crystal mix, which for a reactive metal can take up most or all of the contact, as that may be only 11 Å thick", "the search is short and can miss the lowest arrangement, and the barriers have no image lowering or band bending", "the k-mesh is shifted to leave out the zone's centre, so states at a band's very edge aren't sampled; a negative barrier means that the Fermi level lies in the band, and its size is rough", "VASP supplied the band edges' small steps from the k-mesh to the true extrema, and the spin–orbit shift", "the two mixed elements' chemical potentials differ as the energies of formation of AlAs and GaAs do, or as nearly as the contact allows", "AlGaAs₂ is an ordered crystal, which stands for the alloy with equal parts", "a parent compound's calculated gap is 0.2 to 0.4 eV too narrow, so this crystal's is probably narrower than the real alloy's"], "caution": "Some of these results are doubtful; see the notes after them.", "electron_barrier_eV": 0.72, "hole_barrier_eV": 1.02, "hse06_band_gap_eV": 1.74, "interface_energy_J_per_m2": 0.82, "interface_energy_with_no_reservoir_J_per_m2": 1.5, "values_are": "means over the cells", "cells_without_a_result": 0, "barrier_standard_error_eV": 0.14, "barrier_standard_error_is": "from the 0.14 eV by which such a contact's cells usually scatter", "chemical_potentials_against_the_elements_eV": {"Al": -0.79, "Ga": -0.45, "As": -0.45, "Ti": -0.65, "Si": -1.08}, "cells": [{"contact_face": "(11-21)", "contact_strains_percent": [0.4, -1.6], "area_angstrom2": 80.6, "formula": "Al20As45Ga20Si24Ti47", "electron_barrier_eV": 0.72, "hole_barrier_eV": 1.02, "interface_energy_J_per_m2": 0.82, "k_mesh": [4, 4, 1], "largest_force_eV_per_angstrom": 0.077, "relaxation_settled": true, "thickest_mixed_layer_angstrom": 0.0, "contact_atoms": 71, "contact_atoms_over_3.6_angstrom_from_the_semiconductors": 44, "structure_from_the_learned_potential": {"lattice_angstrom": [[4.015, 8.029, 0.0], [-8.029, 4.015, 0.0], [0.282, -4.064, 37.628]], "species": ["Ti", "Ti", "Ti", "Ti", "Ti", "Ti", "Ti", "Si", "Si", "Si", "Ti", "Si", "Ti", "Ti", "Si", "Si", "Ti", "Ti", "Ti", "Ti", "Ti", "Ti", "Ti", "As", "As", "As", "As", "As", "Al", "Al", "Al", "Al", "Al", "As", "As", "As", "As", "As", "Ga", "Ga", "Ga", "Ga", "Ga", "As", "As", "As", "As", "As", "Al", "Al", "Al", "Al", "Al", "As", "As", "As", "As", "As", "Ga", "Ga", "Ga", "Ga", "Ga", "As", "As", "As", "As", "As", "Al", "Al", "Al", "Al", "Al", "As", "As", "As", "As", "As", "Ga", "Ga", "Ga", "Ga", "Ga", "As", "As", "As", "As", "As", "Al", "Al", "Al", "Al", "Al", "As", "As", "As", "As", "As", "Ga", "Ga", "Ga", "Ga", "Ga", "As", "As", "As", "As", "As", "Ti", "Ti", "Ti", "Ti", "Ti", "Ti", "Si", "Ti", "Si", "Si", "Ti", "Ti", "Si", "Si", "Si", "Ti", "Ti", "Ti", "Ti", "Ti", "Ti", "Ti", "Ti", "Si", "Si", "Si", "Ti", "Ti", "Si", "Si", "Si", "Ti", "Ti", "Ti", "Ti", "Ti", "Ti", "Ti", "Ti", "Si", "Si", "Si", "Ti", "Ti", "Si", "Si", "Si", "Ti"], "cartesian_positions_angstrom": [[1.943, 5.99, -15.979], [-1.055, 4.995, -15.965], [-2.952, 9.36, -15.931], [-3.132, 2.611, -15.908], [-4.975, 6.938, -15.912], [-0.074, 1.884, -15.892], [-5.758, 4.021, -14.99], [-4.206, 11.347, -14.681], [-3.37, 4.942, -14.643], [-0.86, 9.443, -14.426], [-2.366, 7.311, -14.347], [0.099, 6.559, -14.326], [1.62, 8.664, -14.267], [0.984, 3.926, -14.19], [-4.591, 8.694, -14.189], [-1.413, 3.063, -14.117], [-4.828, 6.376, -12.969], [0.04, 1.188, -12.961], [-2.737, 9.944, -12.83], [-3.72, 3.006, -12.824], [2.061, 6.238, -12.814], [-1.291, 5.184, -12.715], [-0.442, 8.086, -12.259], [-5.887, 4.227, -11.885], [-2.83, 7.408, -11.757], [1.275, 3.983, -11.584], [2.0, 8.446, -11.518], [-2.413, 3.921, -10.905], [-1.763, 10.025, -10.227], [2.027, 6.045, -10.074], [-6.028, 6.103, -10.063], [-2.044, 6.025, -9.803], [-1.99, 1.974, -9.625], [-3.903, 10.042, -8.738], [0.055, 6.08, -8.552], [-4.093, 6.07, -8.503], [0.112, 1.967, -8.476], [-0.067, 9.996, -8.418], [-4.025, 8.118, -7.146], [-3.971, 11.953, -7.134], [0.034, 4.037, -7.114], [-4.042, 4.04, -7.075], [-0.028, 8.001, -7.016], [-6.029, 4.002, -5.654], [2.023, 4.04, -5.681], [2.038, 8.019, -5.688], [-1.994, 4.02, -5.699], [-2.051, 8.024, -5.661], [-2.007, 10.037, -4.256], [-6.022, 6.022, -4.256], [2.007, 6.022, -4.256], [-2.007, 2.007, -4.256], [-2.007, 6.022, -4.256], [0.0, 10.037, -2.844], [-4.015, 6.022, -2.844], [-4.015, 10.037, -2.844], [0.0, 2.007, -2.844], [0.0, 6.022, -2.844], [-4.015, 4.015, -1.422], [-4.015, 8.029, -1.422], [0.0, 0.0, -1.422], [0.0, 4.015, -1.422], [0.0, 8.029, -1.422], [-6.022, 4.015, 0.0], [2.007, 4.015, 0.0], [2.007, 8.029, 0.0], [-2.007, 4.015, 0.0], [-2.007, 8.029, 0.0], [-2.007, 10.037, 1.411], [-6.022, 6.022, 1.411], [2.007, 6.022, 1.411], [-2.007, 2.007, 1.411], [-2.007, 6.022, 1.411], [0.0, 10.037, 2.822], [-4.015, 6.022, 2.822], [-4.015, 10.037, 2.822], [0.0, 2.007, 2.822], [0.0, 6.022, 2.822], [-4.015, 4.015, 4.245], [-4.015, 8.029, 4.245], [0.0, 0.0, 4.245], [0.0, 4.015, 4.245], [0.0, 8.029, 4.245], [-6.018, 4.034, 5.667], [2.023, 4.015, 5.673], [2.001, 8.039, 5.717], [-2.023, 3.991, 5.671], [-2.003, 8.007, 5.68], [-1.963, 10.046, 7.034], [-2.074, 5.981, 7.074], [1.997, 6.006, 7.091], [-5.961, 6.035, 7.085], [-2.02, 2.028, 7.139], [-3.959, 9.952, 8.442], [-0.078, 5.948, 8.446], [0.077, 2.077, 8.483], [-4.062, 2.179, 8.557], [-4.016, 5.986, 8.634], [-0.17, 8.059, 9.665], [-7.97, 3.994, 9.699], [0.011, 4.025, 10.013], [-4.011, 8.038, 10.009], [-4.03, 4.084, 10.29], [1.954, 7.742, 10.772], [-1.905, 7.816, 11.413], [1.993, 4.085, 11.572], [-1.733, 3.119, 11.635], [-6.682, 3.573, 11.91], [-2.554, 5.403, 12.567], [1.104, 6.513, 12.647], [-4.393, 2.673, 12.649], [-0.828, 0.787, 12.677], [-3.792, 9.413, 12.72], [-5.615, 5.756, 12.723], [0.951, 8.742, 13.933], [-1.395, 7.843, 13.959], [-3.826, 7.074, 13.98], [-0.544, 5.282, 14.167], [-1.991, 3.142, 14.2], [1.934, 4.414, 14.199], [0.484, 2.233, 14.302], [2.959, 6.788, 14.522], [-4.226, 4.408, 14.526], [-6.688, 3.678, 14.866], [-3.452, 8.83, 15.727], [-0.348, 9.888, 15.725], [-1.324, 1.11, 15.745], [-5.452, 6.427, 15.761], [0.622, 6.801, 15.809], [-2.366, 5.793, 15.821], [-0.033, 3.758, 16.392], [2.21, 4.778, 16.802], [-2.437, 3.22, 16.807], [-7.192, 5.152, 17.13], [-4.686, 4.456, 17.187], [3.268, 7.112, 17.188], [-2.261, 10.432, 17.331], [-3.718, 6.836, 17.695], [1.066, 8.436, 17.696], [-1.411, 7.891, 17.925], [0.894, 5.844, 18.718], [-2.024, 4.875, 18.715], [-4.096, 9.198, 18.738], [-4.07, 2.516, 18.736], [-1.014, 1.854, 18.746], [-6.134, 6.846, 18.748], [-6.748, 3.825, 19.557], [-4.438, 4.882, 19.774], [2.814, 7.299, 19.782], [-1.886, 9.304, 20.142], [0.622, 8.626, 20.296], [-3.473, 7.255, 20.281], [-0.968, 6.584, 20.3], [-2.338, 2.938, 20.642], [-5.72, 8.492, 20.676], [-0.098, 3.951, 21.019]]}, "structure_relaxed_in_r2scan": {"lattice_angstrom": [[4.015, 8.029, 0.0], [-8.029, 4.015, 0.0], [0.29, -4.034, 37.612]], "species": ["Ti", "Ti", "Ti", "Ti", "Ti", "Ti", "Ti", "Si", "Si", "Si", "Ti", "Si", "Ti", "Ti", "Si", "Si", "Ti", "Ti", "Ti", "Ti", "Ti", "Ti", "Ti", "As", "As", "As", "As", "As", "Al", "Al", "Al", "Al", "Al", "As", "As", "As", "As", "As", "Ga", "Ga", "Ga", "Ga", "Ga", "As", "As", "As", "As", "As", "Al", "Al", "Al", "Al", "Al", "As", "As", "As", "As", "As", "Ga", "Ga", "Ga", "Ga", "Ga", "As", "As", "As", "As", "As", "Al", "Al", "Al", "Al", "Al", "As", "As", "As", "As", "As", "Ga", "Ga", "Ga", "Ga", "Ga", "As", "As", "As", "As", "As", "Al", "Al", "Al", "Al", "Al", "As", "As", "As", "As", "As", "Ga", "Ga", "Ga", "Ga", "Ga", "As", "As", "As", "As", "As", "Ti", "Ti", "Ti", "Ti", "Ti", "Ti", "Si", "Ti", "Si", "Si", "Ti", "Ti", "Si", "Si", "Si", "Ti", "Ti", "Ti", "Ti", "Ti", "Ti", "Ti", "Ti", "Si", "Si", "Si", "Ti", "Ti", "Si", "Si", "Si", "Ti", "Ti", "Ti", "Ti", "Ti", "Ti", "Ti", "Ti", "Si", "Si", "Si", "Ti", "Ti", "Si", "Si", "Si", "Ti"], "cartesian_positions_angstrom": [[1.914, 5.987, -15.995], [-1.089, 5.017, -15.974], [-2.945, 9.357, -15.907], [-3.166, 2.607, -15.889], [-4.999, 6.914, -15.885], [-0.078, 1.873, -15.879], [-5.781, 4.004, -14.936], [-4.227, 11.296, -14.646], [-3.389, 4.938, -14.614], [-0.856, 9.436, -14.395], [-2.386, 7.324, -14.322], [0.076, 6.561, -14.336], [1.614, 8.662, -14.266], [0.956, 3.957, -14.192], [-4.624, 8.733, -14.18], [-1.43, 3.089, -14.113], [-4.889, 6.469, -12.928], [0.061, 1.208, -13.012], [-2.74, 9.93, -12.812], [-3.698, 2.981, -12.791], [1.988, 6.208, -12.775], [-1.306, 5.199, -12.696], [-0.441, 8.073, -12.284], [-5.887, 4.241, -11.932], [-2.822, 7.406, -11.714], [1.184, 3.979, -11.586], [2.011, 8.464, -11.565], [-2.42, 3.927, -10.85], [-1.778, 10.014, -10.214], [2.019, 6.049, -10.093], [-5.979, 6.133, -10.11], [-2.039, 6.024, -9.782], [-1.96, 1.952, -9.657], [-3.906, 10.04, -8.717], [0.072, 6.078, -8.524], [-4.09, 6.069, -8.476], [0.149, 1.961, -8.491], [-0.048, 9.985, -8.424], [-4.023, 8.105, -7.13], [-3.962, 11.972, -7.135], [0.038, 4.024, -7.118], [-4.038, 4.032, -7.078], [-0.02, 8.001, -7.009], [-6.024, 4.003, -5.648], [2.019, 4.038, -5.669], [2.046, 8.024, -5.681], [-1.991, 4.016, -5.696], [-2.045, 8.025, -5.652], [-2.007, 10.037, -4.256], [-6.022, 6.022, -4.256], [2.007, 6.022, -4.256], [-2.007, 2.007, -4.256], [-2.007, 6.022, -4.256], [0.0, 10.037, -2.844], [-4.015, 6.022, -2.844], [-4.015, 10.037, -2.844], [0.0, 2.007, -2.844], [0.0, 6.022, -2.844], [-4.015, 4.015, -1.422], [-4.015, 8.029, -1.422], [0.0, 0.0, -1.422], [0.0, 4.015, -1.422], [0.0, 8.029, -1.422], [-6.022, 4.015, 0.0], [2.007, 4.015, 0.0], [2.007, 8.029, 0.0], [-2.007, 4.015, 0.0], [-2.007, 8.029, 0.0], [-2.007, 10.037, 1.411], [-6.022, 6.022, 1.411], [2.007, 6.022, 1.411], [-2.007, 2.007, 1.411], [-2.007, 6.022, 1.411], [0.0, 10.037, 2.822], [-4.015, 6.022, 2.822], [-4.015, 10.037, 2.822], [0.0, 2.007, 2.822], [0.0, 6.022, 2.822], [-4.015, 4.015, 4.245], [-4.015, 8.029, 4.245], [0.0, 0.0, 4.245], [0.0, 4.015, 4.245], [0.0, 8.029, 4.245], [-6.022, 4.042, 5.649], [2.023, 4.012, 5.665], [2.001, 8.036, 5.699], [-2.022, 3.996, 5.658], [-2.005, 8.0, 5.665], [-1.976, 10.048, 7.01], [-2.08, 5.98, 7.087], [1.993, 6.006, 7.092], [-5.954, 6.032, 7.097], [-2.012, 2.026, 7.127], [-3.955, 9.961, 8.428], [-0.076, 5.946, 8.442], [0.075, 2.083, 8.485], [-4.065, 2.178, 8.502], [-4.018, 6.01, 8.647], [-0.184, 8.076, 9.662], [-7.983, 3.998, 9.714], [0.019, 4.029, 10.046], [-3.994, 8.078, 10.05], [-4.036, 4.038, 10.266], [1.932, 7.723, 10.724], [-1.89, 7.754, 11.391], [2.014, 4.076, 11.572], [-1.738, 3.104, 11.631], [-6.69, 3.539, 11.934], [-2.51, 5.393, 12.564], [1.107, 6.493, 12.642], [-4.38, 2.715, 12.66], [-0.834, 0.759, 12.664], [-3.712, 9.352, 12.773], [-5.628, 5.765, 12.724], [0.936, 8.716, 13.912], [-1.395, 7.78, 13.956], [-3.803, 7.036, 13.989], [-0.517, 5.236, 14.162], [-2.01, 3.13, 14.187], [1.958, 4.408, 14.193], [0.472, 2.263, 14.286], [2.969, 6.794, 14.521], [-4.233, 4.427, 14.538], [-6.688, 3.691, 14.869], [-3.435, 8.818, 15.73], [-0.37, 9.897, 15.705], [-1.321, 1.103, 15.726], [-5.457, 6.424, 15.764], [0.64, 6.777, 15.806], [-2.351, 5.761, 15.829], [-0.032, 3.75, 16.393], [2.205, 4.778, 16.816], [-2.436, 3.219, 16.813], [-7.2, 5.149, 17.146], [-4.697, 4.458, 17.191], [3.264, 7.123, 17.19], [-2.268, 10.442, 17.303], [-3.717, 6.828, 17.698], [1.06, 8.442, 17.682], [-1.421, 7.912, 17.929], [0.891, 5.86, 18.723], [-2.027, 4.875, 18.722], [-4.085, 9.21, 18.732], [-4.088, 2.519, 18.732], [-1.028, 1.862, 18.74], [-6.139, 6.854, 18.74], [-6.752, 3.823, 19.536], [-4.439, 4.884, 19.781], [2.811, 7.311, 19.787], [-1.888, 9.296, 20.171], [0.617, 8.645, 20.289], [-3.492, 7.266, 20.283], [-0.985, 6.622, 20.281], [-2.35, 2.966, 20.633], [-5.737, 8.518, 20.658], [-0.114, 3.982, 21.018]]}}], "notes_on_the_results": {"notes": ["in cell 1 the two interfaces together are rich in the semiconductor's anions, as the search could choose among a face's endings and add atoms; a real contact with fewer to draw on could have another barrier", "the search could add or remove atoms at the chemical potentials given, as if from a reservoir, and the interface energy includes what that gained; had the two crystals been their only source, with pure elements left over or the alloy's proportions shifted, the same cells would give 1.50 J/m², or less if those elements reacted in turn", "along (001) this ordered alloy is a stack of pure planes, and the search tried only three of each face's four endings, so which parent compound's layer meets the contact, and a surplus of up to a plane, may come from that limit or from only a slight preference"]}, "run_times": ["structure search with the learned potential PET-MAD (156 atoms): 1,067 s on 16 vCPUs (AMD EPYC).", "r²SCAN relaxation in our DFT code (156 atoms): 171 s on 16 vCPUs (AMD EPYC).", "r²SCAN single point in our DFT code (156 atoms): 223 s on 60 vCPUs (AMD EPYC)."]}